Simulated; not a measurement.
{"material": "amorphous Ti₅₇Nb₄₃ oxide", "family": "optical oxide films and glasses", "design": {"base": "Ti", "second": "Nb", "second_percent": 43, "third": null, "third_percent": 0, "fourth": null, "fourth_percent": 0}, "nominal_atomic_percent": {"Nb": 13.37, "O": 68.9, "Ti": 17.73}, "method": "One cell of this glass, which learned potentials quenched from the melt and DFT then relaxed. One cell's values scatter about the glass's. Springs kept the hot anions from pairing. So fast a quench leaves more disorder than a real glass has, and the composition may really crystallise or unmix. VASP then calculated the cells in r²SCAN+rVV10 at one k-point, without spin. A cell counts as relaxed if no force is over 0.15 eV/Å. A learned potential proposes how the ions follow a strain or a field, and directions in which it slides are pinned. That can leave one cell's modulus a fifth too high. The moduli are Voigt's averages, an upper bound. Neighbours are counted within 1.32 times the cation's usual distance to its three nearest anions, and their means are over the cations. The mean bond length averages each kind of bond's median. The formation energy is from the elements' crystals and molecules, whose runs had their own cutoff and k-meshes, with no correction. The electrons' responses are plain r²SCAN's. The spectrum is of independent electrons on a finer mesh, with the empty bands raised by HSE06's shift. Tauc's line is fitted where α is 30,000 to 200,000 per cm, and no gap is given where it ends well below the cells' lowest transitions. The index is at 633 nm, from ε∞ in a finite field, with that spectrum's dispersion.", "check_against_measurements": {"summary": "Against measurements on dense films and bulk glasses of oxides and oxynitrides, this method's mean error, and its root-mean-square error in a change, were: density 1% low and 5% (45 cases); Young's modulus 18% low and 21% (29 cases); index 1% high and 3% (34 cases); dielectric constant κ 3% low and 37% (76 cases); Tauc gap 13% low and 23% (31 cases, and 1 with no value). Over amorphous materials of all sorts, they were 1% high and 2% for 50 bond lengths, and 1% high and 13% for 53 coordination numbers. No formation energy or thermal conductivity was compared.", "properties": {"density": {"bar": "met", "least_change_taken_as_resolved": "12%"}, "Young's modulus": {"bar": "missed, with an error in a change of 21% (23% among films), against a bar of 11% and 64% for predicting no change", "least_change_taken_as_resolved": "26%"}, "refractive index": {"bar": "missed, with an error in a change of 4.1% among films, against a bar of 3.5% and 19% for predicting no change", "least_change_taken_as_resolved": "7%"}, "dielectric constant κ": {"bar": "missed, with an error in a change of 37% (45% among films), against a bar of 15% and 90% for predicting no change", "least_change_taken_as_resolved": "57%"}, "Tauc gap": {"bar": "missed, with an error in a change of 23%, against a bar of 9% and 39% for predicting no change", "least_change_taken_as_resolved": "26%"}, "mean bond length": {"bar": "missed, with an error in a change of 2.7% among films, against a bar of 2% and 22% for predicting no change", "least_change_taken_as_resolved": "4%"}, "mean coordination number": {"bar": "missed, with an error in a change of 13% (15% among films), against a bar of 10% and 69% for predicting no change", "least_change_taken_as_resolved": "17%"}}}, "atoms_in_the_cell": {"Nb": 14, "O": 71, "Ti": 18}, "density_g_per_cm3": 4.291, "youngs_modulus_gpa": 90.18, "mean_coordination": 5.594, "mean_bond_length_angstrom": 1.952, "formation_energy_ev_per_atom": -3.07, "bulk_modulus_gpa": 75.462, "shear_modulus_gpa": 34.663, "failures": [], "structure_from_the_learned_potential": {"cubic_cell_side_angstrom": 10.841, "positions_angstrom": {"Nb": [[9.921, 3.751, 9.417], [4.648, 1.258, 7.492], [5.134, 7.452, 0.189], [7.534, 0.514, 5.686], [1.093, 9.338, 6.796], [7.954, 0.953, 8.868], [9.051, 10.627, 2.537], [10.369, 9.762, 9.665], [0.253, 1.677, 6.692], [7.599, 5.305, 7.759], [3.1, 3.217, 5.233], [2.017, 7.003, 2.161], [10.205, 7.769, 3.956], [8.735, 7.855, 0.941]], "O": [[3.345, 5.823, 2.875], [4.34, 2.938, 3.584], [5.052, 9.762, 3.92], [10.491, 8.571, 8.039], [8.231, 3.574, 3.655], [8.538, 10.501, 4.422], [9.517, 9.721, 0.752], [6.512, 1.393, 7.454], [8.714, 8.428, 2.858], [2.587, 4.24, 9.329], [7.135, 10.548, 2.157], [5.881, 3.72, 10.309], [2.521, 8.88, 5.478], [9.671, 7.809, 10.036], [1.155, 1.418, 1.774], [4.234, 9.389, 0.291], [10.608, 5.448, 10.158], [9.601, 0.757, 9.738], [7.06, 8.184, 0.533], [1.252, 6.97, 4.06], [3.181, 2.923, 0.845], [2.673, 8.67, 2.463], [10.158, 1.298, 3.312], [4.795, 0.851, 1.735], [6.641, 1.76, 4.665], [9.556, 6.115, 4.47], [2.708, 5.008, 5.547], [6.771, 1.059, 10.316], [4.866, 8.268, 7.031], [1.233, 7.144, 6.778], [5.814, 4.756, 7.788], [0.847, 0.187, 5.483], [7.494, 7.108, 7.338], [9.091, 3.73, 0.47], [7.772, 9.959, 8.553], [4.583, 10.65, 8.727], [1.558, 6.936, 9.196], [5.748, 8.029, 9.373], [6.557, 3.038, 1.835], [1.132, 9.531, 10.343], [9.777, 5.286, 7.943], [2.412, 9.314, 8.1], [4.597, 2.865, 6.245], [4.306, 7.284, 4.825], [2.061, 2.294, 6.578], [0.22, 2.724, 8.321], [5.94, 5.85, 1.105], [4.343, 5.907, 9.842], [7.738, 5.427, 9.715], [0.066, 9.751, 3.086], [6.469, 9.884, 6.217], [5.136, 7.967, 2.18], [10.447, 3.025, 5.562], [8.635, 5.985, 1.37], [5.999, 5.107, 3.941], [0.458, 2.957, 10.781], [8.738, 1.368, 1.424], [1.999, 2.314, 3.922], [0.338, 0.003, 7.909], [8.328, 3.044, 8.719], [2.853, 0.14, 3.026], [2.431, 0.778, 10.025], [10.393, 8.663, 5.487], [1.536, 5.381, 1.008], [3.98, 2.421, 8.846], [3.149, 7.191, 0.538], [8.036, 4.417, 6.153], [10.826, 7.085, 1.922], [3.927, 0.185, 6.138], [10.637, 3.991, 2.557], [8.964, 1.081, 6.842]], "Ti": [[6.614, 1.198, 1.275], [10.382, 2.383, 1.663], [3.144, 10.022, 9.71], [6.364, 3.364, 3.641], [3.241, 1.93, 2.409], [4.412, 9.302, 5.566], [10.705, 6.79, 8.648], [2.43, 5.824, 10.254], [7.154, 4.628, 0.448], [1.023, 0.428, 3.508], [9.282, 4.287, 4.835], [10.406, 5.217, 1.224], [6.45, 8.604, 7.782], [4.957, 6.492, 3.338], [2.256, 2.561, 10.22], [4.242, 9.815, 2.322], [2.426, 6.871, 5.486], [4.677, 4.202, 9.116]]}}, "structure_relaxed_by_dft": {"cubic_cell_side_angstrom": 10.848, "positions_angstrom": {"Nb": [[9.902, 3.756, 9.428], [4.642, 1.264, 7.487], [5.143, 7.446, 0.199], [7.542, 0.512, 5.689], [1.092, 9.36, 6.795], [7.951, 0.961, 8.872], [9.059, 10.626, 2.531], [10.377, 9.777, 9.675], [0.263, 1.689, 6.712], [7.603, 5.331, 7.762], [3.115, 3.227, 5.224], [2.029, 7.013, 2.176], [10.213, 7.766, 3.959], [8.747, 7.848, 0.936]], "O": [[3.358, 5.83, 2.896], [4.348, 2.944, 3.585], [5.044, 9.771, 3.916], [10.501, 8.593, 8.043], [8.248, 3.561, 3.66], [8.535, 10.509, 4.408], [9.518, 9.725, 0.754], [6.513, 1.381, 7.45], [8.727, 8.432, 2.85], [2.563, 4.245, 9.339], [7.14, 10.551, 2.153], [5.888, 3.722, 10.32], [2.519, 8.881, 5.481], [9.674, 7.814, 10.035], [1.178, 1.421, 1.771], [4.249, 9.394, 0.302], [10.626, 5.444, 10.156], [9.598, 0.763, 9.744], [7.066, 8.184, 0.53], [1.252, 6.982, 4.068], [3.186, 2.938, 0.836], [2.677, 8.681, 2.493], [10.184, 1.282, 3.296], [4.803, 0.861, 1.736], [6.643, 1.752, 4.661], [9.546, 6.109, 4.462], [2.715, 5.014, 5.543], [6.772, 1.062, 10.324], [4.846, 8.285, 7.045], [1.241, 7.136, 6.801], [5.813, 4.784, 7.825], [0.845, 0.187, 5.482], [7.484, 7.139, 7.356], [9.108, 3.723, 0.471], [7.777, 9.973, 8.535], [4.603, 10.648, 8.726], [1.55, 6.978, 9.244], [5.724, 8.04, 9.384], [6.576, 3.045, 1.835], [1.128, 9.55, 10.356], [9.761, 5.301, 7.94], [2.415, 9.323, 8.106], [4.606, 2.869, 6.249], [4.323, 7.289, 4.855], [2.067, 2.297, 6.579], [0.216, 2.744, 8.329], [5.96, 5.852, 1.072], [4.333, 5.895, 9.868], [7.784, 5.38, 9.713], [0.074, 9.739, 3.091], [6.453, 9.888, 6.206], [5.145, 7.961, 2.185], [10.431, 3.017, 5.563], [8.641, 5.978, 1.359], [6.024, 5.114, 3.925], [0.449, 2.962, 10.789], [8.746, 1.369, 1.419], [2.009, 2.304, 3.929], [0.357, 0.017, 7.921], [8.322, 3.03, 8.712], [2.86, 0.147, 3.012], [2.463, 0.774, 10.038], [10.413, 8.665, 5.495], [1.546, 5.391, 1.024], [3.971, 2.417, 8.85], [3.148, 7.203, 0.55], [8.002, 4.413, 6.159], [10.835, 7.09, 1.926], [3.898, 0.192, 6.145], [10.656, 3.986, 2.539], [8.978, 1.071, 6.841]], "Ti": [[6.62, 1.199, 1.275], [10.394, 2.378, 1.649], [3.17, 10.025, 9.703], [6.368, 3.366, 3.642], [3.233, 1.933, 2.405], [4.422, 9.324, 5.567], [10.72, 6.803, 8.645], [2.428, 5.832, 10.268], [7.176, 4.615, 0.457], [1.029, 0.408, 3.512], [9.264, 4.288, 4.863], [10.434, 5.218, 1.218], [6.429, 8.634, 7.797], [4.964, 6.513, 3.371], [2.257, 2.562, 10.224], [4.239, 9.824, 2.308], [2.432, 6.88, 5.507], [4.677, 4.196, 9.131]]}}, "run_times": ["melt and quench on the learned potential PET-MAD-S 1.6 (with VASP's single points, to correct its pressure), 6 runs (96 to 103 atoms): 5,205 to 5,904 s each on 4 vCPUs (AMD EPYC).", "r²SCAN+rVV10 relaxation in VASP, 6 runs (96 to 103 atoms): 437 to 1,441 s each on 16 vCPUs (AMD EPYC, Intel Xeon).", "r²SCAN response to a field in VASP, 4 runs (96 to 103 atoms): 1,576 to 2,802 s each on 16 vCPUs (AMD EPYC, Intel Xeon).", "r²SCAN+rVV10 force constants in VASP, 4 runs (96 to 103 atoms): 619 to 1,651 s each on 16 vCPUs (AMD EPYC, Intel Xeon).", "r²SCAN+rVV10 elastic constants in VASP, 5 runs (103 atoms): 1,748 to 3,367 s each on 16 vCPUs (AMD EPYC).", "HSE06 levels in VASP, 4 runs (96 to 103 atoms): 172 to 397 s each on 16 vCPUs (AMD EPYC, Intel Xeon).", "r²SCAN optical spectrum in VASP, 4 runs (96 to 103 atoms): 699 to 1,243 s each on 16 vCPUs (AMD EPYC, Intel Xeon).", "r²SCAN+rVV10 elastic constants in VASP, with no result: 960 s on 16 vCPUs (AMD EPYC)."]}